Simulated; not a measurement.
{"formula": "CsPbAsO4", "space_group": "P2_1/m", "property": "point defect", "of": {"defect": "interstitial O"}, "method": {"name": "r²SCAN supercell at one k-point, searched from several starting structures in PBEsol, corrected for its size, and set against HSE06's band edges", "program": "VASP 6.6.1, with our DFT code for the band edges and the permittivity, and pydefect 0.10.1 for the correction"}, "notes": ["Charges from +2 to −2 were calculated, in a supercell of 56 atoms whose images lie 10.3 Å apart. There, at one mean-value k-point, away from Γ, VASP relaxed 15 defect structures with PBEsol, and then, with r²SCAN, the best at each charge that the defect held. A relaxation stops, often at its first step in the second functional, once it is predicted to gain under 4 meV more in the first or 8 meV in the second, and that gain is counted. One that runs out of steps may have up to 50 meV left. The size correction (after Kumagai and Oba) uses a static permittivity of 6.4 to 10.9 by axis.", "The band edges are HSE06's, by our DFT code, 4.7 eV apart. Aligned by the mean electrostatic potential, HSE06's valence-band top lies 0.54 eV below r²SCAN's, and its conduction-band bottom 0.23 eV above r²SCAN's, whose gap is 3.97 eV with the supercell's settings. These values leave out spin–orbit coupling, which narrows the ground state's gap by 0.23 eV. Unless it is said below, a deep level stays put while those edges move, so its depth changes by that edge's shift.", "Each charge's spin was chosen at a k-point that splits degenerate levels, and in PBEsol unless another came close there, so a higher one may be the true one. Only its likeliest places were calculated, so a lower one may have been missed. Only the nearest neighbours are listed, so longer bonds may be left out.", "The remaining notes are on the crystal's structure and ground state.", "The gap in r²SCAN is typically 20 to 30% too narrow, by our tests.", "With spin–orbit coupling a gap in r²SCAN is usually too narrow, so it needn't be nearer the real one than the gap without."], "caution": "Some of these results are doubtful; see the notes after them.", "values": {"stable_charges": null, "transition_levels": null, "formation_energy_with_fermi_level_at_valence_band_top_eV": null, "formation_energy_with_fermi_level_in_mid_gap_eV": null}, "structure": {"cell": {"a": 6.554, "b": 6.004, "c": 8.106, "beta": 111.72}, "sites": [["Cs", "2e", 0.1963, 0.25, 0.4604], ["Pb", "2e", 0.2837, 0.25, 0.9967], ["As", "2e", 0.7668, 0.25, 0.8188], ["O", "2e", 0.9143, 0.25, 0.6882], ["O", "2e", 0.9483, 0.25, 0.0346], ["O", "4f", 0.3977, 0.5214, 0.2165]], "relaxed_in": "r²SCAN", "starting_structure": "a calculated one from the Alexandria database"}, "ground_state": {"method": "r²SCAN", "program": "our DFT code", "energy_above_hull_meV_per_atom": 18, "magnetic_order": "none"}, "notes_on_the_results": {"notes": ["The defect's levels aren't settled, since at a charge of +2 the whole cell rearranged. Started from the same rearrangement, the perfect supercell gains nothing that matters in PBEsol, so the rearrangement is the defect's own, and reaches too far for this cell.", "The study goes on without counting those runs of the defect, so none of the numbers below is settled. That leaves no calculated state at a charge of +2, though one there may be stable. It may lie far lower, so any formation energy below may be far too high, and any charge beyond those that were calculated is a guess. As the Fermi level rises through the gap, the defect's charge goes from +1 to 0, then −1, then −2. (+1/0) lies 1.01 eV above the valence-band top and 3.73 eV below the conduction-band bottom. (0/−1) lies 2.05 eV above the valence-band top and 2.68 eV below the conduction-band bottom. (−1/−2) lies 2.06 eV above the valence-band top and 2.67 eV below the conduction-band bottom.", "At a charge of −2, it has 2 Pb at 2.14 to 2.20 Å and 1 Cs at 3.08 Å, and 3 O atoms have moved 0.6 to 0.8 Å away from it. At a charge of −1, with one unpaired electron and 53% of the atoms' spin on one O, it has 2 Pb at 2.16 to 2.33 Å, and 2 O atoms have moved 0.6 to 0.7 Å away from it. At a charge of 0, it has 1 O at 1.45 Å. At a charge of +1, with one unpaired electron and 64% of the atoms' spin on two O and one Pb, it has 1 O at 1.45 Å, and 3 O atoms have moved 0.7 to 0.8 Å off their sites.", "Formation energy, not settled: 1.92 eV with the Fermi level in mid-gap (1.53 eV at the valence-band top and −2.81 eV at the conduction-band bottom), under the conditions of growth that favour the defect most, with a chemical potential, counted from the element at 0 K, of −1.10 eV for O, in equilibrium with O₂ gas at 1000 K and 1 bar. Under the conditions that favour it least, it costs 1.21 eV more. Where the energy is below zero, the defect would form until it had moved the Fermi level.", "At a charge of −1 the defect can capture an electron from the conduction-band bottom, which frees 2.67 eV. Its luminescence isn't settled, since its levels aren't, so these numbers are only for information. The atoms then move, by 6.9 amu^½ Å in mass-weighted distance, and give 1.27 eV to phonons, so the emission peaks at 1.40 eV. Of that relaxation, 0.43 eV is the correction for the cell's size, mostly for the ions' polarisation beyond it. The motion and its forces are only those within the cell. By the forces that set off that motion, the phonons' mean energy is 45 meV, and so the Huang–Rhys factor is 28. That makes the band 0.56 eV wide at half its height in the cold, and 0.67 eV at 300 K. The two states' parabolas cross 0.39 eV up, which is the classical barrier to capture without light. Any error in HSE06's gap passes into these energies.", "At a charge of +2 at least one starting structure didn't settle, or rearranged the whole cell, and is left out.", "These further numbers aren't settled. A state at a charge of +2 isn't counted, since the whole cell rearranged. If it is counted, then by r²SCAN's own states, at +2, +1, 0, −1 and −2, (+2/0) lies 1.02 eV above the valence-band top.", "The remaining notes are on the crystal's structure and ground state.", "The crystal lies 18 meV per atom above another structure of this formula, one built by analogy with a form of CsPbPO₄, in space group Pnma."], "on_the_method": {"known_error": "This sort of defect wasn't checked systematically, but donors' levels deeper than 0.1 eV were 0.4 eV from measured ones on average, and anion vacancies' 0.6 eV; formation energies were 0.5 eV off for Schottky and Frenkel pairs, nearly all in halides, and a like calculation of neutral oxygen vacancies was 0.8 eV off."}}, "run_times": {"this_property": ["Our DFT code, r²SCAN single point (14 atoms, 36 k-points): 9 s on 4 vCPUs (Intel Xeon).", "Our DFT code, HSE06 single point with band energies (14 atoms, 3×3×3 k-mesh, bands at 4 k-points): 77 s on 16 vCPUs (Intel Xeon).", "Our DFT code, r²SCAN single point with band energies (14 atoms, 80 k-points, bands at 4 k-points): 16 s on 4 vCPUs (Intel Xeon).", "Our DFT code, r²SCAN DFPT Γ-point phonons, permittivity and Born charges with their ground state (14 atoms, 36 k-points, further k-points of its own for the field's response): 56 s on 16 vCPUs (Intel Xeon).", "pydefect, finite-size charge corrections, 16 runs: 2 to 3 s each on 4 vCPUs, summing to 34 s.", "Its runs, timed or not, include those on the perfect crystal, and any on an element, but not those behind its hull of competing phases."]}}